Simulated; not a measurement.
{"formula": "Hf3Co2In3", "space_group": "P-62m", "property": "optical response and colour of a metal", "method": {"name": "r²SCAN", "program": "dft", "known_error": "In our tests on 21 metals, its reflectance near 633 nm missed the measured one by 4 percentage points in the median, but by 19 to 28 in copper, TiN and AuAl₂, and in an earlier test by 38 in VN."}, "notes": ["The spectrum is that of independent particles, without local fields or spin–orbit coupling. The free electrons' damping isn't calculated, but taken as 0.1 eV. The transitions between bands are smeared by 0.1 eV, and their lifetimes, which would smooth peaks and dips, are left out.", "A reflectance is a flat surface's at normal incidence, and the colour is that of its mirror reflection in daylight. They and ε are means over polarisations. The film is free-standing and has that mean ε, and the sunlight is AM1.5G. The sphere is far smaller than the wavelength, and a value for a range is a mean over photon energy.", "These are the figures of the magnetic order that is given, and can change much with that order. The plasma energy and colour can be far off if the moments are false.", "The lowest plasmon is taken as the first energy at which ε₁ rises through zero with an ε₂ under 2, or under 5 if that zero is sharp. The strongest peak of energy loss can lie far higher. Over 8 eV ε₁ often grazes zero, so the plasmon can be many eV wide, and another zero could have counted. Its energy hasn't been tested against measurement.", "The remaining notes are on the crystal's structure and ground state.", "r²SCAN puts the magnetic metals Cr, Fe and Co too low in energy beside many of their compounds, so one that has been made can seem unstable, most of all where that element is among its competing phases.", "r²SCAN can give a metal moments that are too large, or that the real one lacks, and can choose the wrong order."], "structure": {"cell": {"a": 7.269, "c": 3.244}, "sites": [["Hf", "3f", 0.4238, 0, 0], ["Co", "2d", "1/3", "2/3", 0.5], ["In", "3g", 0.765, 0, 0.5]], "relaxed_in": "r²SCAN", "starting_structure": "a calculated one from the Alexandria database"}, "values": {"unscreened_plasma_energy_of_free_electrons_eV": 3.2, "least_unscreened_plasma_energy_over_polarisations_eV": 2.64, "polarisation_of_plasmon_and_onset": "along c", "lowest_plasmon_eV": 14.65, "interband_onset_eV": null, "reflectance_percent": {"450 nm": 53, "550 nm": 57, "633 nm": 57, "650 nm": 57}, "permittivity_at_633_nm": {"ε1": 5.5, "ε2": 29}, "interband_ε2": {"0.5 eV": 49, "0.75 eV": 37, "1 eV": 21, "1.25 eV": 25, "1.5 eV": 26, "2 eV": 28, "3 eV": 16, "5 eV": 11}, "colour_CIELAB": {"L*": 80, "a*": -1, "b*": 3, "C*": 4}, "sunlight_absorbed_by_an_opaque_piece_percent": 45, "daylight_through_a_10_nm_film_percent": 17, "width_of_hyperbolic_range_eV": 0.0, "absorption_of_a_small_sphere_in_water_um2_per_um3": {"400 to 700 nm": 12, "700 to 1350 nm": 4.2}, "mean_interband_ε2_from_800_to_2500_nm": 30}, "ground_state": {"method": "r²SCAN", "program": "dft", "energy_above_hull_meV_per_atom": 10, "magnetic_order": "antiferromagnetic"}, "notes_on_the_results": {"notes": ["The free electrons' plasma energy is 3.20 eV (2.6 across c and 4.1 along c). The plasmon is given for light polarised along c, where the crystal conducts best. That polarisation's ε₁ first rises through zero at 0.98 eV, but with an ε₂ of 13 that is too damped to count as a plasmon. The lowest zero that is sharp, or has little loss, is the plasmon at 14.65 eV.", "Up to 8 eV, the mean ε₂ of the transitions between bands has local peaks of 54 at 0.4 eV and 30 at 1.9 eV. For light polarised along c, the ε₂ of the transitions between bands is already over 1 at 0.3 eV, the lowest energy that is looked at, so no onset is given. A clear window, in which it stays under 1 just above the plasmon, is looked for only where the plasmon lies under 5 eV.", "At 633 nm, depending on the polarisation, it reflects 58% across c and 54% along c, a contrast of 5 points by the unrounded values.", "The absorption of a small sphere of it in water has no strong, clear peak between 0.5 and 5 eV, but rises to 48 μm² per μm³ by 5 eV. The sphere's plasmon needs ε₁ near −3.5 and a small ε₂.", "From 2.79 eV to 3.63 eV, ε₁ is negative for one polarisation and positive for another, and that is the widest of several such stretches. But to count as hyperbolic it has to be larger in size than ε₂ in both, and no such range is 0.05 eV wide. Within that stretch it comes nearest at 3.42 eV, where ε is −1.7 + 14i across c and 1.9 + 17i along c."]}, "run_times": {"this_property": ["r²SCAN single point with independent-particle optics (8 atoms, 735 k-points, 146 bands, k·p interpolation between the k-points, spin-polarised): 1.8 min on 16 vCPUs (AMD EPYC)."]}}